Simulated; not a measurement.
{"formula": "LaFe4Si4", "space_group": "I4/m", "property": "altermagnetism and spin splitting", "method": {"name": "r²SCAN", "program": "dft", "known_error": "Its classing of a given order agreed with a second analysis for all 137 antiferromagnets in our tests, so it is as sure as the calculated order and structure."}, "notes": ["The remaining notes are on the crystal's structure and ground state.", "r²SCAN puts the magnetic metals Cr, Fe and Co too low in energy beside many of their compounds, so one that has been made can seem unstable, most of all where that element is among its competing phases.", "r²SCAN can give a metal moments that are too large, or that the real one lacks, and can choose the wrong order."], "structure": {"cell": {"a": 7.967, "c": 4.252}, "sites": [["La", "2a", 0, 0, 0], ["Fe", "8h", 0.1098, 0.3972, 0], ["Si", "8h", 0.2131, 0.6662, 0]], "relaxed_in": "r²SCAN", "starting_structure": "a calculated one from the Alexandria database"}, "values": {"is_altermagnet": false, "largest_spin_moment_within_a_sphere_μB": 2.12, "best_other_order_less_best_altermagnet_meV_per_magnetic_atom": -117}, "ground_state": {"method": "r²SCAN", "program": "dft", "energy_above_hull_meV_per_atom": 63, "magnetic_order": "antiferromagnetic"}, "notes_on_the_results": {"notes": ["In the calculated order, spins are parallel out to 2.72 Å, and opposed in all of the Fe–Fe pairs at 3.87 Å and in none at 4.25 Å. The real crystal's pattern can be another.", "It isn't an altermagnet, since a translation takes one spin's atoms to the other's, which makes the two spins' bands the same at every k-point. Of the orders that were searched, the best altermagnet lies 117 meV per Fe higher. That compares the best order of each sort on the structure and k-points of the search's rougher runs, and so leaves out what each gains by relaxing."]}}